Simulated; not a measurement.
{"formula": "TaV2Rh", "space_group": "Ama2", "property": "plasma frequency and Fermi velocity", "method": {"name": "r²SCAN", "program": "The DFT code and BoltzTraP2 26.3.1", "known_error": "In our tests on 28 metals, its plasma frequencies missed the measured ones by 13% in the median and were mostly too high, most of all in the magnets Fe and FeSn, at 1.7 and 2.6 times the measured."}, "notes": ["BoltzTraP2 interpolated the bands from 727 irreducible k-points. The sums over the Fermi surface are at 300 K, without spin–orbit coupling. The plasma frequency is Drude's, unscreened. All electrons are taken to have one mean free path λ, which isn't calculated. Correlations that make electrons heavier are left out."], "values": {"plasma_frequency_eV": 3.57, "rms_fermi_velocity_1e5_m_per_s": 3.86, "resistivity_times_mean_free_path_1e-16_ohm_m2": 15.4, "lowest_plasma_frequency_eV": 3.5, "highest_plasma_frequency_eV": 3.61, "resistivity_times_mean_free_path_along_best_axis_1e-16_ohm_m2": 15.0, "resistivity_times_mean_free_path_along_worst_axis_1e-16_ohm_m2": 16.1}, "structure": {"cell": {"a": 4.86, "b": 6.95, "c": 6.932}, "sites": [["Ta", "4b", 0.25, 0.1289, 0], ["V", "4a", 0, 0, 0.3777], ["V", "4b", 0.25, 0.3785, 0.2488], ["Rh", "4b", 0.25, 0.2472, 0.6246]], "relaxed_in": "r²SCAN", "starting_structure": "a calculated one from the Open Quantum Materials Database"}, "ground_state": {"method": "r²SCAN", "program": "dft", "energy_above_hull_meV_per_atom": 38, "magnetic_order": "none"}, "notes_on_the_results": {"notes": ["The plasma frequency is 3.61 eV along c, 3.60 along b and 3.50 along a, with a root mean square of 3.57. On their own k-mesh, these sums have 0.48 states per eV and atom at the Fermi level.", "The resistivity times λ is 15.0 × 10⁻¹⁶ Ω m² along c, 15.2 along b and 16.1 along a, with a harmonic mean of 15.4."]}, "run_times": {"this_property": ["r²SCAN single point with band energies (8 atoms, 360 k-points, bands at 111 k-points): 31 s on 4 vCPUs (Intel Xeon).", "r²SCAN single point with band energies, 4 runs (8 atoms, 360 k-points): from 12 s (bands at 285 k-points) to 20 s (bands at 727 k-points) on 16 vCPUs (AMD EPYC), summing to 68 s.", "BoltzTraP2, band interpolation and Boltzmann transport, 3 runs (8 atoms): from 4 s (10 bands, 111 irreducible k-points) to 7 s (10 bands, 727 irreducible k-points) on 4 vCPUs (Intel Xeon), summing to 15 s.", "Together these used 21 vCPU-minutes."]}}